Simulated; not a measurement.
{"formula": "YAg3", "space_group": "I4/mmm", "property": "relaxed structure and formation energy", "method": {"name": "r²SCAN", "program": "dft", "known_error": "On alloys and other crystals with few anions or none in our tests, it missed measured formation enthalpies by 0.05 eV per atom and volumes by 1.5% on average. Its competing phases and elements may have used any of our builds. Put on one zero, their energies agreed within 0.13 meV per atom in nine of ten, but about one magnetic run in fifty ended in another state."}, "notes": ["A learned potential took the relaxation's first steps, and DFT finished it. No distortion of lower symmetry was looked for, except any that an order of spins or orbitals brings, so the crystal may be unstable against one.", "The hull is built from a list of measured and predicted phases of these elements, in the same method. Most of those were relaxed by a learned potential and then loosely by DFT, which in a few left the potential's cell as it was.", "In our tests the cohesive energies of 22 transition metals missed by 0.4 eV per atom on average, and a compound carries its elements' errors in proportion.", "The states at the Fermi level are averaged over about 0.1 eV.", "A label such as Ag1 counts that element's sites, in the structure's order.", "The formation energy is relative to hcp Y (ferromagnetic in r²SCAN, unlike the real metal; the moments lower that metal by about 40 meV per Y atom) and fcc Ag.", "The relaxed crystal is itself among the listed phases, one from the Materials Project."], "values": {"formation_energy_eV_per_atom": -0.21, "energy_above_hull_meV_per_atom": 52, "cohesive_energy_eV_per_atom": 3.39, "band_gap_eV": 0.0, "states_at_fermi_level_per_eV_per_atom": 0.51, "unenhanced_sommerfeld_coefficient_mJ_per_K2_per_mol_of_atoms": 1.19, "density_g_per_cm3": 8.51, "volume_Å3_per_atom": 20.13, "magnetic_order": "none", "dimensions_of_bonding": 3, "is_polar": false, "nearest_neighbours_Å": {"Ag–Ag": 3.02, "Y–Ag": 3.02}, "neighbours": {"Y": "12 Ag (8 at 3.02 and 4 at 3.13 Å) [cuboctahedron]", "Ag1": "8 Ag at 3.02 Å and 4 Y at 3.13 Å [cuboctahedron]", "Ag2": "4 Y at 3.02 Å and 8 Ag (4 at 3.02 and 4 at 3.13 Å) [cuboctahedron]"}, "lowest_mixture_of_other_formulas": [{"formula": "Y14Ag51", "space_group": "P-6", "share_of_atoms": 0.707, "formation_energy_eV_per_atom": -0.239, "structure_is_from": "the Materials Project"}, {"formula": "YAg2", "space_group": "I4/mmm", "share_of_atoms": 0.293, "formation_energy_eV_per_atom": -0.315, "structure_is_from": "the Materials Project"}], "energy_above_that_mixture_meV_per_atom": 52}, "structure": {"cell": {"a": 4.432, "c": 8.199}, "sites": [["Y", "2a", 0, 0, 0], ["Ag", "2b", 0, 0, 0.5], ["Ag", "4d", 0, 0.5, 0.25]], "relaxed_in": "r²SCAN", "before_relaxation": {"source": "a calculated one from the Materials Project", "space_group": "I4/mmm", "cell": {"a": 4.411, "c": 8.282}, "sites": [["Y", "2a", 0, 0, 0], ["Ag", "2b", 0, 0, 0.5], ["Ag", "4d", 0, 0.5, 0.25]]}}, "notes_on_the_results": {"notes": ["Another structure of this formula, one built by analogy with a form of YAu₃, in space group Pmmn, lies 40 meV per atom below the crystal. That structure has a formation energy of −0.250 eV per atom and 20.1 Å³ per atom, and is listed with 8 atoms in its primitive cell. On its own mesh of k-points, that structure's gap is zero in r²SCAN.", "No lower state came from starting with parallel or opposed spins."]}, "run_times": {"relaxation_and_ground_state": ["r²SCAN single point, 9 runs: from 3 s (4 atoms, 8×8×8 k-mesh, light settings) to 19 s (8 atoms, 256 k-points, spin-polarised, light settings) on 4 vCPUs, summing to 82 s.", "r²SCAN relaxation, 2 runs (4 atoms): 11 s (432 k-points, 6 steps) and 29 s (15×15×15 k-mesh, 3 steps) on 4 vCPUs (Intel Xeon).", "r²SCAN single point with band energies (4 atoms, 600 k-points, bands at 307 k-points): 12 s on 4 vCPUs (Intel Xeon 6975P-C).", "Together these used 8.9 vCPU-minutes."]}}